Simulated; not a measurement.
{"formula": "Ir3Ga2S2", "space_group": "R-3m", "property": "electric field gradients and quadrupole couplings", "method": {"name": "r²SCAN", "program": "dft", "known_error": "These runs use's own PAW data, which differ from the ground state's."}, "notes": ["The gradients are for atoms at rest. Vzz is the tensor's principal value of largest size. A coupling is the size of eQVzz/h, for the isotope's tabulated quadrupole moment Q (Stone, IAEA, INDC(NDS)-0833, 2021). A site's number counts its element's sites in the structure's order.", "Spin–orbit coupling is left out, which can move the gradients at and beside Ir. In our tests it moved some heavy elements' by next to nothing, and Bi's in Bi₂Se₃ by over half."], "caution": "Some of these results are doubtful; see the notes after them.", "values": {"sites": {"Ir": {"Vzz_1e21_V_per_m2": 3.16, "asymmetry": 0.92, "Vzz_axis": "at right angles to c", "isotope": "191Ir", "quadrupole_coupling_size_MHz": 62.4, "highest_NQR_line_MHz": 35.3}, "Ga1": {"Vzz_1e21_V_per_m2": -13.8, "asymmetry": 0.0, "isotope": "69Ga", "quadrupole_coupling_size_MHz": 57.0, "highest_NQR_line_MHz": 28.5}, "Ga2": {"Vzz_1e21_V_per_m2": 9.69, "asymmetry": 0.0, "isotope": "69Ga", "quadrupole_coupling_size_MHz": 40.1, "highest_NQR_line_MHz": 20.0}, "S": {"Vzz_1e21_V_per_m2": -1.45, "asymmetry": 0.0, "isotope": "33S", "quadrupole_coupling_size_MHz": 2.43, "highest_NQR_line_MHz": 1.22}}}, "structure": {"cell": {"a": 5.551, "c": 12.699}, "sites": [["Ir", "9d", 0.5, 0, 0.5], ["Ga", "3a", 0, 0, 0], ["Ga", "3b", 0, 0, 0.5], ["S", "6c", 0, 0, 0.2951]], "relaxed_in": "r²SCAN", "starting_structure": "a guess, made by putting other elements into a known structure and scaling its cell"}, "ground_state": {"method": "r²SCAN", "program": "dft", "energy_above_hull_meV_per_atom": 150, "magnetic_order": "none"}, "notes_on_the_results": {"notes": ["By Löwdin's projections in the DFT code, Ir's d orbitals hold 8.02 electrons, and dxy + dx²−y² − (dxz + dyz)/2 − dz² is −0.22, with z along the axis of Vzz. These counts move charge from anions to cations, so they compare only between sites with like neighbours, and to about 0.03 electron. A positive imbalance makes Vzz more positive, but uneven p orbitals, which aren't counted, often outweigh it.", "The gradient at Ir is less sure than the known error says.", "At Ga1, Ga2 and S, a coarser mesh of k-points may change the gradient by up to a quarter, or by 0.04 × 10²¹ V/m² where it is small.", "Where the asymmetry is near 1, Vzz's sign and axis say little."]}, "run_times": {"this_property": ["r²SCAN single point with electric field gradients (7 atoms, 16×16×16 k-mesh): 83 s on 4 vCPUs (Intel Xeon).", "r²SCAN single point with electric field gradients on a coarser k-mesh as a check (7 atoms, 12×12×12 k-mesh): 13 s on 4 vCPUs (Intel Xeon).", "r²SCAN single point (7 atoms, 900 k-points): 28 s on 4 vCPUs (Intel Xeon).", "Together these used 8.3 vCPU-minutes."]}}